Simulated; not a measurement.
{"formula": "SrRh2(P2O7)2", "space_group": "P-1", "property": "electric field gradients and quadrupole couplings", "method": {"name": "r²SCAN", "program": "dft", "known_error": "In our tests on 74 crystals, 83 quadrupole couplings of various elements lay typically 10% from the measured ones, and within 25% four times in five, though small ones can be far off."}, "notes": ["The gradients are for atoms at rest. Vzz is the tensor's principal value of largest size. A coupling is the size of eQVzz/h, for the isotope's tabulated quadrupole moment Q (Stone, IAEA, INDC(NDS)-0833, 2021). A site's number counts its element's sites in the structure's order.", "The remaining notes are on the crystal's structure and ground state.", "In our tests on compounds of Rh, Ir, Pd, Pt or Au with oxygen or a halogen, the gap in r²SCAN was typically 30 to 50% narrower than HSE06's, which may itself be too wide."], "caution": "Some of these results are doubtful; see the notes after them.", "structure": {"cell": {"a": 4.785, "b": 7.136, "c": 7.758, "alpha": 91.18, "beta": 91.66, "gamma": 107.78}, "sites": [["Sr", "1a", 0, 0, 0], ["Rh", "1b", 0, 0, 0.5], ["Rh", "1e", 0.5, 0.5, 0], ["P", "2i", 0.0507, 0.6309, 0.7617], ["P", "2i", 0.3784, 0.7593, 0.3073], ["O", "2i", 0.0892, 0.3522, 0.0646], ["O", "2i", 0.1043, 0.8272, 0.677], ["O", "2i", 0.1759, 0.8901, 0.2968], ["O", "2i", 0.1789, 0.5404, 0.3488], ["O", "2i", 0.3377, 0.5852, 0.7839], ["O", "2i", 0.3969, 0.1974, 0.5471], ["O", "2i", 0.4986, 0.758, 0.124]], "relaxed_in": "r²SCAN", "starting_structure": "a guess, made by putting other elements into another crystal's structure, and relaxing or resizing it with learned potentials"}, "values": {"sites": {"Sr": {"Vzz_1e21_V_per_m2": -10.9, "asymmetry": 0.91, "isotope": "87Sr", "quadrupole_coupling_size_MHz": 80.2, "highest_NQR_line_MHz": 12.4}, "Rh1": {"Vzz_1e21_V_per_m2": -4.38, "asymmetry": 0.13}, "Rh2": {"Vzz_1e21_V_per_m2": 5.79, "asymmetry": 0.71}, "P1": {"Vzz_1e21_V_per_m2": 4.43, "asymmetry": 0.63}, "P2": {"Vzz_1e21_V_per_m2": 5.55, "asymmetry": 0.47}, "O1": {"Vzz_1e21_V_per_m2": 10.7, "asymmetry": 0.76, "Vzz_axis": "at 22° to its shortest bond (to P)", "isotope": "17O", "quadrupole_coupling_size_MHz": 6.63, "highest_NQR_line_MHz": 1.82}, "O2": {"Vzz_1e21_V_per_m2": 12.1, "asymmetry": 0.5, "Vzz_axis": "towards a neighbouring P", "isotope": "17O", "quadrupole_coupling_size_MHz": 7.46, "highest_NQR_line_MHz": 2.14}, "O3": {"Vzz_1e21_V_per_m2": 10.2, "asymmetry": 0.73, "Vzz_axis": "at 19° to its shortest bond (to P)", "isotope": "17O", "quadrupole_coupling_size_MHz": 6.31, "highest_NQR_line_MHz": 1.75}, "O4": {"Vzz_1e21_V_per_m2": 14.0, "asymmetry": 0.42, "Vzz_axis": "at 25° to its shortest bond (to P)", "isotope": "17O", "quadrupole_coupling_size_MHz": 8.7, "highest_NQR_line_MHz": 2.52}, "O5": {"Vzz_1e21_V_per_m2": 10.9, "asymmetry": 0.49, "Vzz_axis": "at 23° to its shortest bond (to P)", "isotope": "17O", "quadrupole_coupling_size_MHz": 6.75, "highest_NQR_line_MHz": 1.94}, "O6": {"Vzz_1e21_V_per_m2": 11.5, "asymmetry": 0.44, "Vzz_axis": "at 19° to its shortest bond (to P)", "isotope": "17O", "quadrupole_coupling_size_MHz": 7.13, "highest_NQR_line_MHz": 2.07}, "O7": {"Vzz_1e21_V_per_m2": 10.0, "asymmetry": 0.91, "Vzz_axis": "at 21° to its shortest bond (to P)", "isotope": "17O", "quadrupole_coupling_size_MHz": 6.19, "highest_NQR_line_MHz": 1.66}}}, "ground_state": {"method": "r²SCAN", "program": "dft", "energy_above_hull_meV_per_atom": 0, "magnetic_order": "none"}, "notes_on_the_results": {"notes": ["By Löwdin's projections, O2's p orbital along the axis of Vzz holds 1.51 electrons, and the two across it 1.79 each on average; O4's p orbital along the axis of Vzz holds 1.47 electrons, and the two across it 1.80 each on average; O6's p orbital along the axis of Vzz holds 1.50 electrons, and the two across it 1.77 each on average. These counts move charge from anions to cations, so they compare only between sites with like neighbours, and to about 0.03 electron. In our tests such counts followed large changes of a gradient, but not always those of about 10%.", "Where the asymmetry is near 1, Vzz's sign and axis say little."]}, "run_times": {"this_property": ["r²SCAN single point with electric field gradients (21 atoms, 168 k-points): 13 s on 16 vCPUs (AMD EPYC).", "r²SCAN single point (21 atoms, 168 k-points): 21 s on 16 vCPUs (AMD EPYC).", "Together these used 9.1 vCPU-minutes."]}}